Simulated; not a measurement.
{"formula": "Li2SnP6O18", "space_group": "P1", "property": "electric field gradients and quadrupole couplings", "method": {"name": "r²SCAN", "program": "dft", "known_error": "In our tests on 74 crystals, 83 quadrupole couplings of various elements lay typically 10% from the measured ones, and within 25% four times in five, though small ones can be far off."}, "notes": ["The gradients are for atoms at rest. Vzz is the tensor's principal value of largest size. A coupling is the size of eQVzz/h, for the isotope's tabulated quadrupole moment Q (Stone, IAEA, INDC(NDS)-0833, 2021). A site's number counts its element's sites in the structure's order.", "Spin–orbit coupling is left out, which can move the gradients at and beside Sn. In our tests it moved some heavy elements' by next to nothing, and Bi's in Bi₂Se₃ by over half.", "The remaining notes are on the crystal's structure and ground state.", "The gap in r²SCAN is typically 20 to 30% too narrow, by our tests."], "caution": "Some of these results are doubtful; see the notes after them.", "structure": {"cell": {"a": 7.168, "b": 7.49, "c": 7.531, "alpha": 89.32, "beta": 73.93, "gamma": 67.85}, "sites": [["Li", "1a", 0, 0, 0], ["Li", "1a", 0.1812, 0.8263, 0.2679], ["Sn", "1a", 0.4885, 0.3992, 0.6551], ["P", "1a", 0.0489, 0.5637, 0.0115], ["P", "1a", 0.3566, 0.8744, 0.6376], ["P", "1a", 0.443, 0.1201, 0.3525], ["P", "1a", 0.6567, 0.5307, 1.0035], ["P", "1a", 0.7458, 0.9386, 0.5451], ["P", "1a", 0.8877, 0.3122, 0.2468], ["O", "1a", 0.0033, 0.4579, 0.1938], ["O", "1a", 0.0306, 0.1069, 0.2234], ["O", "1a", 0.0622, 0.7465, 0.0634], ["O", "1a", 0.2059, 0.0104, 0.7985], ["O", "1a", 0.2362, 0.4172, 0.8694], ["O", "1a", 0.3371, 0.9719, 0.449], ["O", "1a", 0.3423, 0.6797, 0.6158], ["O", "1a", 0.3556, 0.3015, 0.4903], ["O", "1a", 0.4372, 0.1403, 0.1622], ["O", "1a", 0.4732, 0.6667, 0.1449], ["O", "1a", 0.5977, 0.8241, 0.6287], ["O", "1a", 0.6348, 0.4683, 0.8244], ["O", "1a", 0.6665, 0.1203, 0.6792], ["O", "1a", 0.6811, 0.0038, 0.3599], ["O", "1a", 0.7304, 0.3998, 0.4327], ["O", "1a", 0.7703, 0.3328, 0.0886], ["O", "1a", 0.8455, 0.6065, 0.9433], ["O", "1a", 0.9693, 0.8126, 0.4976]], "relaxed_in": "r²SCAN", "starting_structure": "a calculated one from the Alexandria database"}, "values": {"sites": {"Li1": {"Vzz_1e21_V_per_m2": -0.173, "asymmetry": 0.95, "Vzz_axis": "at 20° to its shortest bond (to O)", "isotope": "7Li", "quadrupole_coupling_size_MHz": 0.167, "highest_NQR_line_MHz": 0.095}, "Li2": {"Vzz_1e21_V_per_m2": -0.165, "asymmetry": 0.36, "Vzz_axis": "at 16° to its shortest bond (to O)", "isotope": "7Li", "quadrupole_coupling_size_MHz": 0.159, "highest_NQR_line_MHz": 0.081}, "Sn": {"Vzz_1e21_V_per_m2": -4.68, "asymmetry": 0.07}, "P1": {"Vzz_1e21_V_per_m2": -6.35, "asymmetry": 0.96}, "P2": {"Vzz_1e21_V_per_m2": -6.81, "asymmetry": 0.8}, "P3": {"Vzz_1e21_V_per_m2": -8.73, "asymmetry": 0.48}, "P4": {"Vzz_1e21_V_per_m2": -7.03, "asymmetry": 0.82}, "P5": {"Vzz_1e21_V_per_m2": -7.88, "asymmetry": 0.58}, "P6": {"Vzz_1e21_V_per_m2": -6.69, "asymmetry": 0.88}, "O1": {"Vzz_1e21_V_per_m2": 13.7, "asymmetry": 0.45, "isotope": "17O", "quadrupole_coupling_size_MHz": 8.51, "highest_NQR_line_MHz": 2.46}, "O2": {"Vzz_1e21_V_per_m2": 8.44, "asymmetry": 0.22, "isotope": "17O", "quadrupole_coupling_size_MHz": 5.22, "highest_NQR_line_MHz": 1.55}, "O3": {"Vzz_1e21_V_per_m2": 8.38, "asymmetry": 0.34, "isotope": "17O", "quadrupole_coupling_size_MHz": 5.19, "highest_NQR_line_MHz": 1.52}, "O4": {"Vzz_1e21_V_per_m2": 7.71, "asymmetry": 0.15, "isotope": "17O", "quadrupole_coupling_size_MHz": 4.77, "highest_NQR_line_MHz": 1.43}, "O5": {"Vzz_1e21_V_per_m2": 11.9, "asymmetry": 0.23, "isotope": "17O", "quadrupole_coupling_size_MHz": 7.37, "highest_NQR_line_MHz": 2.19}, "O6": {"Vzz_1e21_V_per_m2": 13.4, "asymmetry": 0.62, "isotope": "17O", "quadrupole_coupling_size_MHz": 8.29, "highest_NQR_line_MHz": 2.33}, "O7": {"Vzz_1e21_V_per_m2": 12.3, "asymmetry": 0.34, "isotope": "17O", "quadrupole_coupling_size_MHz": 7.59, "highest_NQR_line_MHz": 2.23}, "O8": {"Vzz_1e21_V_per_m2": 11.4, "asymmetry": 0.36, "isotope": "17O", "quadrupole_coupling_size_MHz": 7.04, "highest_NQR_line_MHz": 2.06}, "O9": {"Vzz_1e21_V_per_m2": 7.25, "asymmetry": 0.22, "isotope": "17O", "quadrupole_coupling_size_MHz": 4.49, "highest_NQR_line_MHz": 1.33}, "O10": {"Vzz_1e21_V_per_m2": 7.91, "asymmetry": 0.06, "isotope": "17O", "quadrupole_coupling_size_MHz": 4.9, "highest_NQR_line_MHz": 1.47}, "O11": {"Vzz_1e21_V_per_m2": 13.4, "asymmetry": 0.52, "isotope": "17O", "quadrupole_coupling_size_MHz": 8.3, "highest_NQR_line_MHz": 2.38}, "O12": {"Vzz_1e21_V_per_m2": 12.6, "asymmetry": 0.07, "isotope": "17O", "quadrupole_coupling_size_MHz": 7.79, "highest_NQR_line_MHz": 2.33}, "O13": {"Vzz_1e21_V_per_m2": 10.9, "asymmetry": 0.49, "isotope": "17O", "quadrupole_coupling_size_MHz": 6.74, "highest_NQR_line_MHz": 1.94}, "O14": {"Vzz_1e21_V_per_m2": 12.2, "asymmetry": 0.56, "isotope": "17O", "quadrupole_coupling_size_MHz": 7.57, "highest_NQR_line_MHz": 2.15}, "O15": {"Vzz_1e21_V_per_m2": 11.8, "asymmetry": 0.18, "isotope": "17O", "quadrupole_coupling_size_MHz": 7.33, "highest_NQR_line_MHz": 2.18}, "O16": {"Vzz_1e21_V_per_m2": 12.6, "asymmetry": 0.6, "isotope": "17O", "quadrupole_coupling_size_MHz": 7.81, "highest_NQR_line_MHz": 2.21}, "O17": {"Vzz_1e21_V_per_m2": 14.1, "asymmetry": 0.48, "isotope": "17O", "quadrupole_coupling_size_MHz": 8.7, "highest_NQR_line_MHz": 2.51}, "O18": {"Vzz_1e21_V_per_m2": 7.79, "asymmetry": 0.22, "isotope": "17O", "quadrupole_coupling_size_MHz": 4.82, "highest_NQR_line_MHz": 1.43}}}, "ground_state": {"method": "r²SCAN", "program": "dft", "energy_above_hull_meV_per_atom": 33, "magnetic_order": "none"}, "notes_on_the_results": {"notes": ["Where the asymmetry is near 1, Vzz's sign and axis say little."]}, "run_times": {"this_property": ["r²SCAN single point with electric field gradients (27 atoms, 120 k-points): 37 s on 16 vCPUs (Intel Xeon)."]}}